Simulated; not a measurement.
{"formula": "Rb3ErY2Se6", "space_group": "C2/m", "property": "band gap", "method": {"name": "HSE06, without phonons or spin–orbit coupling", "program": "our DFT code", "known_error": "In our tests on six semiconductors with 4f electrons in the core, HSE06's gap was narrower than the measured one, mostly an edge of absorption, by 0.35 eV on average and by up to 0.6."}, "notes": ["HSE06's band edges were sought on its k-mesh, at points where the ground state's bands lie at or near their edges, and where its own levels pointed to a narrower gap. So a place that symmetry doesn't fix is usually taken from those bands, and is only rough.", "Real 4f levels can lie within the gap, and absorb light below it.", "Coordinates of k are in the reciprocal axes of the conventional cell.", "The remaining notes are on the crystal's structure and ground state.", "Er is calculated as trivalent, with its 4f electrons held in the core, so their moment and levels are left out. Its PAW file is pslibrary's, regenerated with an added f projector that was set by agreement with VASP."], "values": {"band_gap_eV": 2.76, "gap_type": "indirect", "valence_top_at": "Γ", "conduction_bottom_at": "zone-boundary point k = (0, 1, 0)", "least_direct_gap_eV": 3.28, "least_direct_gap_at": "near k = (0, 0.89, 0)"}, "structure": {"cell": {"a": 7.246, "b": 12.554, "c": 8.254, "beta": 107.02}, "sites": [["Rb", "2a", 0, 0, 0], ["Rb", "4g", 0, 0.3327, 0], ["Er", "2d", 0, 0.5, 0.5], ["Y", "4h", 0, 0.1666, 0.5], ["Se", "4i", 0.2352, 0, 0.6972], ["Se", "8j", 0.2309, 0.3347, 0.6969]], "relaxed_in": "r²SCAN+rVV10", "starting_structure": "a calculated one from the Alexandria database"}, "ground_state": {"method": "r²SCAN+rVV10", "program": "our DFT code", "energy_above_hull_meV_per_atom": 0, "band_gap_eV": 2.27, "magnetic_order_without_4f_moments": "none"}, "run_times": {"this_property": ["Our DFT code, HSE06 single point with band energies (12 atoms, 30 k-points, bands at 6 k-points): 4.0 min on 16 vCPUs (Intel Xeon)."]}}